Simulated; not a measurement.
{"formula": "C4H12Co2N2O8P2", "space_group": "P-1", "property": "Bader charges", "method": {"name": "r²SCAN+U+rVV10 (U = 2.3 eV on Co), with Bader's analysis of the density", "program": "our DFT code", "known_error": "In our tests on over 100 crystals, our DFT code's and VASP's mean charges of an element differed by 0.01 e in the median, and by about 0.3 e at most, in perchlorates, where our DFT code's match a calculation with all the electrons."}, "notes": ["Sites are numbered by element in the order of the structure's list, and are given only where an element's atoms differ by 0.05 e or more.", "A Bader charge is not an oxidation state: in a salt it's usually smaller, and in an alloy it also counts how the atoms share the space.", "Our own script averages the atoms' charges, and gives any maximum of the density on a bond between two like atoms of a non-metal or metalloid to those atoms.", "The remaining notes are on the crystal's structure and ground state.", "In our tests on oxides, the gap in r²SCAN with a U missed measured ones by 0.5 eV on average, and was about as often too wide as too narrow.", "r²SCAN+U+rVV10 can choose the wrong magnetic order, or give one to a crystal that really has none."], "structure": {"cell": {"a": 5.07, "b": 10.638, "c": 10.676, "alpha": 67.27, "beta": 87.27, "gamma": 80.56}, "sites": [["N", "2i", 0.1521, 0.3774, 0.0907], ["N", "2i", 0.1455, 0.4102, 0.6215], ["H", "2i", -0.0084, 0.3352, 0.1523], ["H", "2i", -0.0099, 0.3752, 0.685], ["H", "2i", 0.087, 0.2899, 0.9507], ["H", "2i", 0.1407, 0.2539, 0.546], ["H", "2i", 0.1412, 0.5918, 0.6597], ["H", "2i", 0.2184, 0.4957, 0.2013], ["H", "2i", 0.2632, 0.432, 0.8866], ["H", "2i", 0.2923, 0.593, 0.5075], ["H", "2i", 0.3094, 0.391, 0.444], ["H", "2i", 0.3282, 0.3129, 0.1298], ["H", "2i", 0.3263, 0.5573, 0.0328], ["H", "2i", 0.3324, 0.3665, 0.6756], ["Co", "2i", 0.2104, 0.9885, 0.3599], ["Co", "2i", 0.2929, 0.9992, 0.8593], ["C", "2i", 0.0969, 0.3917, 0.9499], ["C", "2i", 0.1234, 0.5631, 0.5734], ["C", "2i", 0.1336, 0.3654, 0.5061], ["C", "2i", 0.1657, 0.5129, 0.0979], ["P", "2i", 0.2878, 0.816, 0.1673], ["P", "2i", 0.3307, 0.8291, 0.6763], ["O", "2i", 0.0187, 0.1549, 0.8419], ["O", "2i", 0.1595, 0.946, 0.7165], ["O", "2i", 0.2216, 0.8451, 0.5386], ["O", "2i", 0.3031, 0.6886, 0.7851], ["O", "2i", 0.374, 0.6666, 0.2638], ["O", "2i", 0.3887, 0.9157, 0.2254], ["O", "2i", 0.4114, 0.8452, 0.0265], ["O", "2i", 0.3754, 0.15, 0.3296]], "relaxed_in": "r²SCAN+U+rVV10 (U = 2.3 eV on Co)", "starting_structure": "a measured one from the Crystallography Open Database"}, "values": {"mean_charges_e": {"N": -1.14, "H": 0.23, "Co": 1.42, "C": 0.28, "P": 3.87, "O": -1.53}, "charges_of_unlike_sites_e": {"H1": 0.54, "H2": 0.49, "H3": 0.13, "H4": 0.11, "H5": 0.12, "H6": 0.09, "H7": 0.08, "H8": 0.07, "H9": 0.06, "H10": 0.49, "H11": 0.07, "H12": 0.55}, "mean_basin_volumes_Å3": {"N": 10.3, "H": 4.3, "Co": 11.5, "C": 7.6, "P": 2.8, "O": 16.2}}, "ground_state": {"method": "r²SCAN+U+rVV10", "program": "our DFT code", "energy_above_hull_meV_per_atom": 81, "magnetic_order": "antiferromagnetic"}, "run_times": {"this_property": ["Our DFT code, r²SCAN+U+rVV10 single point with Bader charges (60 atoms, 84 k-points, spin-polarised): 3.6 min on 16 vCPUs (AMD EPYC)."]}}